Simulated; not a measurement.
{"formula": "Fe2Co4Ge2C", "space_group": "I4/mmm", "property": "band gap", "method": {"name": "HSE06, without phonons or spin–orbit coupling", "program": "dft", "known_error": "In our tests HSE06 closed several narrow gaps, of up to 0.3 eV, and an optical one of 0.75 eV. A zero can also be false where the real crystal has a lower symmetry."}, "notes": ["The remaining notes are on the crystal's structure and ground state.", "r²SCAN puts the magnetic metals Cr, Fe and Co too low in energy beside many of their compounds, so one that has been made can seem unstable, most of all where that element is among its competing phases.", "r²SCAN can give a metal moments that are too large, or that the real one lacks, and can choose the wrong order."], "structure": {"cell": {"a": 5.371, "c": 6.894}, "sites": [["Fe", "4e", 0, 0, 0.2822], ["Co", "8h", 0.2483, 0.2483, 0], ["Ge", "4d", 0, 0.5, 0.25], ["C", "2a", 0, 0, 0]], "relaxed_in": "r²SCAN", "starting_structure": "a calculated one from the Alexandria database"}, "values": {"band_gap_eV": 0.0}, "ground_state": {"method": "r²SCAN", "program": "dft", "energy_above_hull_meV_per_atom": 216, "band_gap_eV": 0.0, "magnetic_order": "antiferromagnetic"}, "run_times": {"this_property": ["HSE06 single point with band energies (18 atoms, 72 k-points, bands at 7 k-points, spin-polarised): 66 s on 16 vCPUs (AMD EPYC).", "HSE06 single point (18 atoms, 72 k-points, spin-polarised): 42 s on 16 vCPUs (AMD EPYC).", "Together these used 29 vCPU-minutes."]}}